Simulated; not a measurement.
{"formula": "Fe15GaAl4", "space_group": "P4/mmm", "property": "phonon-limited electrical resistivity", "method": {"name": "An attempt at harmonic phonons and their coupling to each spin's electrons by linear response in PBEsol, without spin–orbit coupling", "program": "dft", "known_error": "It leaves out magnons and disorder of the spins, and in our tests it gave 0.24 to 0.79 times the measured resistivities of seven magnets that are ordered at 300 K, and Fe's current a polarisation of 21%, against 77% measured in a film (arXiv:2412.20531)."}, "notes": ["It's in PBEsol since we don't run r²SCAN's linear response on magnets.", "The remaining notes are on the crystal's structure and ground state.", "r²SCAN puts the magnetic metals Cr, Fe and Co too low in energy beside many of their compounds, so one that has been made can seem unstable, most of all where that element is among its competing phases.", "r²SCAN can give a metal moments that are too large, or that the real one lacks, and can choose the wrong order."], "structure": {"cell": {"a": 3.661, "c": 18.03}, "sites": [["Fe", "1a", 0, 0, 0], ["Fe", "2e", 0, 0.5, 0.5], ["Fe", "2g", 0, 0, 0.1999], ["Fe", "2g", 0, 0, 0.4], ["Fe", "4i", 0, 0.5, 0.1001], ["Fe", "4i", 0, 0.5, 0.3], ["Ga", "1c", 0.5, 0.5, 0], ["Al", "2h", 0.5, 0.5, 0.2002], ["Al", "2h", 0.5, 0.5, 0.4]], "relaxed_in": "r²SCAN", "starting_structure": "a calculated one from the Alexandria database"}, "values": {"resistivity_300K_microohm_cm": null}, "ground_state": {"method": "r²SCAN", "program": "dft", "energy_above_hull_meV_per_atom": 10, "magnetic_order": "ferromagnetic"}, "notes_on_the_results": {"notes": ["No value is given. Its phonons are real at the calculated wavevectors but come out imaginary between them, which can be a sign of a nearly unstable crystal, or only of interpolating a magnet's phonons. One such is 1.0i meV, at q = (0.08, 0.08, 0) in the reciprocal axes of the cell that is given, which may be a real instability or the interpolation's fault. No larger mesh was tried, by our limits on a calculation's memory and time. For the linear response, the crystal was first relaxed again in PBEsol, where its volume is 3.5% smaller. The moments within its atoms' spheres are 12% below the ground state's, and its net moment is 33.83 μB per formula unit, against the ground state's 36.06."]}, "run_times": {"this_property": ["PBEsol single point (20 atoms, 50 k-points, spin-polarised): 25 s on 4 vCPUs (Intel Xeon).", "PBEsol single point (20 atoms, 392 k-points, spin-polarised): 30 s on 16 vCPUs (Intel Xeon).", "PBEsol relaxation (20 atoms, 162 k-points, spin-polarised, 6 steps): 22 s on 16 vCPUs (Intel Xeon).", "PBEsol DFPT electron–phonon coupling with its ground state and Boltzmann resistivity, stopped early after an imaginary phonon (20 atoms, 128 k-points, 16-point q-mesh, spin-polarised): 3.6 h on 60 vCPUs (Intel Xeon).", "Together these used 213 vCPU-hours."]}}